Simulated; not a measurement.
{"material": "amorphous Ti₈₀Nb₁₂Pb₈ oxide", "nominal_atomic_percent": {"Nb": 4.03, "O": 66.44, "Pb": 2.68, "Ti": 26.85}, "how_its_cells_were_made": "The learned potential PET-MAD-S 1.6 cooled 6 melts of about 100 atoms (starting temperature 2800 to 3100 K) at 61 to 68 K/ps, with its pressure corrected to DFT's, to 45% of their starting temperature, and then to 300 K in a few ps. VASP, in r²SCAN+rVV10 without spin, then relaxed each glass's atoms and volume at 0 K. Springs kept the hot anions from pairing. So fast a quench leaves more disorder than a real glass has, and the composition may really crystallise or unmix.", "cell": "Number 2 of 6. One cell's values scatter about the glass's.", "atoms_in_the_cell": {"Nb": 4, "O": 67, "Pb": 3, "Ti": 27}, "structure": {"method": "A learned potential's quench, last relaxed in r²SCAN+rVV10 by our DFT code.", "cubic_cell_side_angstrom": 10.607, "positions_angstrom": {"Nb": [[7.47, 6.19, 8.07], [9.08, 4.28, 2.78], [9.71, 6.85, 5.44], [10.56, 5.39, 8.29]], "O": [[4.79, 7.56, 0.21], [3.98, 0.69, 6.03], [10.43, 1.3, 1.75], [2.46, 7.86, 10.25], [4.23, 6.97, 8.34], [8.59, 10.22, 2.79], [0.41, 6.64, 6.82], [2.63, 2.45, 7.46], [9.05, 4.12, 8.79], [9.11, 6.97, 8.81], [3.65, 9.82, 2.99], [2.16, 0.88, 9.16], [4.3, 4.43, 9.46], [7.64, 1.91, 8.44], [9.93, 6.07, 1.82], [9.31, 7.97, 3.71], [7.36, 6.71, 1.89], [7.08, 1.63, 2.26], [8.86, 8.4, 0.83], [5.54, 5.31, 4.34], [1.92, 5.82, 8.52], [4.58, 2.16, 3.22], [10.13, 1.72, 9.63], [0.34, 9.35, 2.44], [0.12, 1.18, 7.15], [6.1, 10.04, 9.83], [0.59, 4.02, 2.47], [9.24, 3.78, 0.83], [8.9, 5.5, 6.8], [6.25, 9.41, 1.93], [3.78, 9.62, 8.46], [1.82, 3.18, 4.63], [6.37, 4.44, 7.65], [3.15, 10.05, 0.62], [2.35, 5.25, 0.7], [6.58, 10.17, 6.96], [8.42, 7.99, 6.27], [5.03, 1.74, 8.54], [4.88, 4.63, 1.74], [6.86, 8.25, 4.21], [3.27, 5.46, 6.02], [0.78, 6.68, 4.22], [0.1, 8.95, 5.56], [0.78, 0.68, 4.24], [8.87, 0.28, 5.22], [9.05, 5.39, 4.31], [2.24, 1.92, 2.04], [6.65, 8.02, 8.29], [8.95, 9.9, 8.3], [10.55, 5.99, 10.2], [2.11, 7.4, 2.15], [4.46, 3.32, 5.91], [6.65, 3.13, 0.01], [4.68, 7.39, 2.79], [0.96, 3.74, 9.63], [0.38, 9.81, 10.46], [6.84, 2.32, 5.07], [6.02, 0.12, 4.26], [4.78, 8.57, 5.53], [1.11, 9.26, 7.99], [7.17, 4.19, 2.59], [0.62, 3.9, 7.1], [6.27, 6.54, 6.48], [4.99, 1.38, 0.87], [8.2, 0.59, 0.14], [9.37, 2.66, 3.7], [7.21, 5.93, 9.94]], "Pb": [[2.69, 5.15, 3.15], [2.57, 7.77, 6.64], [8.83, 2.94, 6.49]], "Ti": [[0.67, 4.59, 0.61], [6.54, 0.24, 0.88], [3.23, 6.01, 9.69], [5.85, 2.97, 1.78], [5.03, 1.76, 4.97], [5.11, 9.0, 3.83], [10.31, 10.02, 7.13], [5.86, 5.84, 2.63], [6.6, 8.46, 6.23], [8.78, 6.69, 0.16], [5.09, 5.08, 6.06], [0.32, 7.46, 2.64], [3.46, 8.32, 1.36], [0.74, 2.13, 3.17], [1.94, 9.57, 9.66], [2.36, 3.76, 6.2], [3.56, 0.79, 1.95], [7.63, 1.0, 4.02], [7.79, 8.39, 2.58], [3.67, 0.85, 7.83], [0.99, 2.18, 8.52], [7.35, 0.09, 8.53], [5.67, 3.39, 9.05], [5.03, 8.4, 9.2], [8.7, 2.67, 9.96], [10.14, 9.96, 4.11], [9.81, 10.41, 1.07]]}}, "density": {"method": "The volume that VASP's r²SCAN+rVV10 gave after the learned potential's quench.", "known_error": "It was 4% from the measured density (root mean square) in 45 oxide glasses and dense films.", "g_per_cm3": 4.67}, "thermal_conductivity": {"method": "Calculated by the harmonic theory of Allen and Feldman, in r²SCAN+rVV10 without spin, by our plane-wave PAW DFT code. That relaxed the cell's atoms again at its volume, to 0.003 eV/Å, and found its force constants by perturbation theory, at 500 eV and Γ. They were interpolated to 4×4×4 wavevectors, with the long-ranged forces of the Born charges. A mode's diffusivity sums its couplings to the others by the heat flux, and we gave that sum's delta function a Gaussian's standard deviation of 1.2 meV, which is four spacings of the lower half of the modes. The modes have Bose–Einstein statistics, and the structure is frozen at every temperature. Anharmonicity, the long free paths of sound waves, any electrons' heat and a film's interfaces are left out.", "known_error": "It usually reads low, and it failed its check on films. For about 55 bulk oxide glasses at room temperature, it gave a median 0.8 of the measured value, and 0.65 to 1.1 for eight in ten. About a quarter of those were measured as diffusivities, which we multiplied by our own heat capacities. For 19 oxide and nitride films the median was 0.8 too, but that range was 0.5 to 1.6, and it predicted the changes between one laboratory's films no better than assuming none. In–Zn and In–Ga–Zn oxides read 0.45 to 0.75, and no oxide of Hf or Zr could be checked. Other temperatures are nearly unchecked, and the cold values can be much lower still, as Si₃N₄'s was at 100 K.", "at_300_k_w_per_m_k": 1.03, "along_x_y_and_z_at_300_k_w_per_m_k": [0.995, 1.03, 1.05], "by_temperature_w_per_m_k": {"100 K": 0.464, "150 K": 0.678, "200 K": 0.834, "250 K": 0.945, "300 K": 1.03, "400 K": 1.13, "500 K": 1.18, "600 K": 1.22}}, "dielectric_response": {"method": "Perturbation theory in r²SCAN+rVV10 by our DFT code, on a shifted 2×2×2 mesh, with the ions' part from the harmonic modes at Γ. One soft mode can dominate that part in a cell.", "known_error": "These weren't themselves checked against measurements. In 356 oxide cells both constants were a median 2% above those of a method in VASP, whose static constant erred by about 25% against measured oxides. That one was 1.6 to 1.8 times too high for five of nine films with much La or Zr, and only 0.4 to 0.6 of the four highest measured constants, those of Nb₂O₅, SrTa₂O₆, LaLuO₃ and a bismuth borate.", "electronic_dielectric_constant": 5.59, "static_dielectric_constant": 31.2, "mean_born_charges_e": {"Nb": 6.51, "O": -2.67, "Pb": 3.68, "Ti": 5.26}}, "run_times": ["r²SCAN+rVV10 relaxation, perturbation theory with a field and Allen–Feldman sums in our DFT code (101 atoms): 577 s on 16 vCPUs (AMD EPYC)."]}